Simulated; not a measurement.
{"series": "Pb adatoms on faces of Ta", "what_changes": "the face", "about": "These values are gathered from the members' own records, and the series may have further members that aren't given here. A pair of members is compared in the methods that have both. The methods disagree on it if two put it in opposite orders, each by more than any stated margin, and it's otherwise too close to tell if one is within that margin. Signs are counted likewise. A percentage is null where the mean size is within the margin. Agreement between methods doesn't show that they're right.", "quantities": [{"quantity": "barrier for hopping, in the easiest direction, in eV", "methods_and_checks": ["Plane-wave PAW in the DFT code. Sites and paths were searched on a learned potential that was corrected to each member's first method, and were converged in every semilocal one, while any hybrid's values are single points. A barrier for hopping is the highest saddle on the lowest route that was found from the adatom's lowest site to a copy of it, less that site's energy. On flat faces, mostly of metals, r²SCAN+rVV10's barriers have a median error of 26% against 87 measurements, which misses our mark of 20%."], "members": [{"member": "Ta(100)", "r²SCAN+rVV10": 1.388, "PBEsol": 1.321, "RPBE": 1.132}, {"member": "Ta(110)", "r²SCAN+rVV10": 0.126, "PBEsol": 0.151, "RPBE": 0.109}], "agreement": {"margin": 0.02, "all methods": {"on_each_member's_sign": {"agree": 2, "disagree": 0}, "on_each_pair's_order": {"agree": 1, "disagree": 0}}, "PBEsol against r²SCAN+rVV10": {"on_each_member's_sign": {"agree": 2, "disagree": 0}, "on_each_pair's_order": {"agree": 1, "disagree": 0}, "mean_difference": -0.021, "mean_absolute_difference_as_percent_of_the_mean_size": 6.1, "mean_absolute_difference_in_changes_between_members_as_percent_of_their_mean_size": 7.3}, "RPBE against r²SCAN+rVV10": {"on_each_member's_sign": {"agree": 2, "disagree": 0}, "on_each_pair's_order": {"agree": 1, "disagree": 0}, "mean_difference": -0.137, "mean_absolute_difference_as_percent_of_the_mean_size": 18.0, "mean_absolute_difference_in_changes_between_members_as_percent_of_their_mean_size": 18.9}}}, {"quantity": "adsorption energy, in eV", "methods_and_checks": ["Plane-wave PAW in the DFT code. Sites and paths were searched on a learned potential that was corrected to each member's first method, and were converged in every semilocal one, while any hybrid's values are single points. An adsorption energy is from the clean slab and the free atom, and is negative where the atom binds. Against 26 measured adsorption energies of metal atoms, nearly all on metals, r²SCAN+rVV10's median error is 26% (0.53 eV; always guessing the measured median gives 15%), and it binds too strongly in 21. That misses our mark of 10%."], "members": [{"member": "Ta(100)", "r²SCAN+rVV10": -4.64, "PBEsol": -4.681, "RPBE": -3.738}, {"member": "Ta(110)", "r²SCAN+rVV10": -4.023, "PBEsol": -4.103, "RPBE": -3.366}], "agreement": {"margin": 0.02, "all methods": {"on_each_member's_sign": {"agree": 2, "disagree": 0}, "on_each_pair's_order": {"agree": 1, "disagree": 0}}, "PBEsol against r²SCAN+rVV10": {"on_each_member's_sign": {"agree": 2, "disagree": 0}, "on_each_pair's_order": {"agree": 1, "disagree": 0}, "mean_difference": -0.0605, "mean_absolute_difference_as_percent_of_the_mean_size": 1.4, "mean_absolute_difference_in_changes_between_members_as_percent_of_their_mean_size": 6.3}, "RPBE against r²SCAN+rVV10": {"on_each_member's_sign": {"agree": 2, "disagree": 0}, "on_each_pair's_order": {"agree": 1, "disagree": 0}, "mean_difference": 0.779, "mean_absolute_difference_as_percent_of_the_mean_size": 18.0, "mean_absolute_difference_in_changes_between_members_as_percent_of_their_mean_size": 39.7}}}]}